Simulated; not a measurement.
{"material": "amorphous B₃₉H₃₃C₂₈ at 1.824 g/cm³", "family": "covalent amorphous films", "design": {"base": "B", "second": "C", "second_percent": 28, "third": "H", "third_percent": 33, "fourth": null, "fourth_percent": 0, "packing": 80}, "nominal_atomic_percent": {"B": 39.0, "C": 28.0, "H": 33.0}, "method": "One cell of this glass, which learned potentials quenched from the melt and DFT then relaxed. One cell's values scatter about the glass's. Springs hindered gas molecules from forming while it was hot, and where there is Si they also hinder any O from bonding to C or H. The density is an input. So fast a quench leaves far more dangling bonds than a real film has, and the composition may really crystallise or unmix. VASP then calculated the cells in r²SCAN+rVV10 at one k-point, without spin. A cell counts as relaxed if no force is over 0.15 eV/Å. A learned potential proposes how the ions follow a strain or a field, and directions in which it slides are pinned. That can leave one cell's modulus a fifth too high. The moduli are Voigt's averages, an upper bound. Neighbours are counted within 0.4 Å of the sum of their covalent radii but not across four-membered rings, and their means are over the atoms other than hydrogen. The mean bond length averages each kind of bond's median, and leaves out bonds to hydrogen. The formation energy is from the elements' crystals and molecules, whose runs had their own cutoff and k-meshes, with no correction. The electrons' responses are plain r²SCAN's. The spectrum is of independent electrons on a finer mesh, with the empty bands raised by HSE06's shift. The index is at 633 nm, from ε∞ in a finite field, with that spectrum's dispersion. A defect's absorption can pull a cell's index below √ε∞.", "check_against_measurements": {"summary": "Against measurements on deposited films, at their measured densities, this method's mean error, and its root-mean-square error in a change, were: Young's modulus 15% high and 31% (9 cases, and 4 with no value); index 31% high and 76% (10 cases, and 7 with no value); dielectric constant κ 4% low and 23% (13 cases, and 1 with no value). Over amorphous materials of all sorts, they were 1% high and 2% for 50 bond lengths, and 1% high and 13% for 53 coordination numbers. The index did no better than predicting no change. No formation energy or thermal conductivity was compared.", "properties": {"Young's modulus": {"bar": "missed, with an error in a change of 31%, against a bar of 22% and 143% for predicting no change", "least_change_taken_as_resolved": "37%"}, "dielectric constant κ": {"bar": "missed, with an error in a change of 23%, against a bar of 15% and 40% for predicting no change", "least_change_taken_as_resolved": "27%"}, "mean bond length": {"bar": "missed, with an error in a change of 2.7% among films, against a bar of 2% and 22% for predicting no change", "least_change_taken_as_resolved": "4%"}, "mean coordination number": {"bar": "missed, with an error in a change of 13% (15% among films), against a bar of 10% and 69% for predicting no change", "least_change_taken_as_resolved": "17%"}}, "failed": {"refractive index": "an error in a change of 76%, against a bar of 3.5% and 18% for predicting no change"}}, "atoms_in_the_cell": {"B": 51, "C": 37, "H": 43}, "density_g_per_cm3": 1.824, "youngs_modulus_gpa": 147.807, "mean_coordination": 4.568, "mean_bond_length_angstrom": 1.681, "formation_energy_ev_per_atom": 0.183, "pressure_gpa": 0.439, "bulk_modulus_gpa": 87.586, "shear_modulus_gpa": 60.639, "hse06_gap_between_levels_at_gamma_ev": 0.926, "failures": ["It gave no response to a field. Its ε∞ was very uneven or far too large, as a level in the gap can make it, and is left out."], "structure_from_the_learned_potential": {"cubic_cell_side_angstrom": 9.816, "positions_angstrom": {"B": [[5.15, 7.844, 9.064], [6.354, 4.619, 7.322], [3.524, 5.98, 7.377], [9.283, 6.754, 1.282], [4.824, 9.289, 9.76], [3.572, 8.015, 0.108], [0.369, 5.245, 4.995], [2.588, 7.197, 4.846], [4.001, 6.527, 9.044], [5.824, 6.241, 9.188], [9.082, 6.895, 6.579], [1.213, 3.189, 3.083], [5.942, 9.178, 8.139], [8.472, 9.809, 7.343], [5.041, 6.774, 7.659], [2.806, 3.268, 5.464], [1.925, 8.246, 6.055], [1.169, 2.521, 5.883], [4.271, 1.245, 4.011], [0.307, 1.812, 8.69], [8.602, 5.808, 2.772], [2.726, 0.17, 7.959], [7.586, 7.204, 7.356], [3.361, 9.61, 3.564], [4.173, 3.981, 2.563], [0.865, 7.086, 2.128], [3.63, 1.321, 1.783], [4.353, 8.349, 2.684], [0.857, 6.758, 3.87], [7.957, 0.584, 3.452], [4.211, 3.063, 4.266], [8.601, 4.654, 4.62], [0.678, 5.818, 6.824], [0.788, 5.7, 1.184], [2.417, 3.841, 2.0], [9.717, 3.428, 4.276], [0.067, 8.367, 5.732], [3.724, 4.114, 6.673], [3.901, 9.698, 5.304], [0.805, 7.503, 7.158], [7.439, 9.065, 5.963], [1.859, 1.813, 9.713], [0.736, 3.833, 1.365], [9.071, 5.168, 6.315], [2.249, 6.527, 6.451], [2.828, 4.151, 3.786], [3.986, 8.053, 4.347], [3.411, 6.093, 1.347], [2.001, 5.608, 4.561], [0.669, 3.551, 8.356], [1.471, 3.984, 4.718]], "C": [[6.328, 9.038, 4.909], [8.485, 0.987, 2.037], [3.587, 2.888, 1.622], [8.748, 1.07, 8.468], [9.171, 5.021, 1.506], [8.051, 4.249, 0.828], [5.485, 3.405, 5.21], [6.466, 6.12, 7.71], [1.263, 8.202, 4.538], [2.622, 0.662, 0.698], [5.549, 0.886, 7.843], [1.907, 1.463, 8.208], [0.863, 2.981, 0.012], [4.718, 5.305, 1.772], [9.513, 2.148, 5.222], [8.885, 9.603, 5.83], [4.896, 5.322, 0.245], [1.274, 2.469, 7.43], [9.761, 4.78, 7.781], [5.737, 1.157, 3.287], [1.847, 9.062, 3.337], [2.169, 5.099, 0.94], [3.271, 9.545, 9.447], [2.007, 8.018, 2.231], [5.171, 4.111, 6.493], [9.32, 7.165, 2.884], [7.5, 5.363, 3.71], [5.933, 8.767, 2.344], [8.69, 7.687, 0.217], [6.549, 9.598, 3.543], [5.517, 9.667, 1.282], [9.059, 0.788, 4.683], [7.292, 8.721, 7.529], [3.288, 7.671, 1.699], [5.104, 8.535, 5.344], [2.732, 9.565, 6.411], [5.343, 1.147, 1.815]], "H": [[8.012, 1.861, 8.244], [4.5, 1.154, 7.715], [8.387, 0.659, 9.408], [1.136, 9.81, 2.987], [7.718, 1.12, 1.286], [4.514, 1.032, 5.346], [3.882, 2.999, 0.573], [8.826, 2.394, 6.036], [7.174, 3.822, 7.677], [6.467, 7.855, 2.076], [4.651, 4.378, 9.583], [1.815, 0.099, 1.181], [7.728, 3.439, 1.483], [0.93, 7.84, 8.29], [6.824, 4.652, 3.249], [9.107, 0.15, 1.692], [1.449, 2.022, 3.136], [8.399, 7.127, 9.154], [2.356, 4.713, 9.759], [7.833, 8.262, 0.558], [5.107, 8.026, 6.324], [6.958, 6.153, 4.232], [7.195, 4.904, 0.689], [0.097, 0.441, 4.105], [6.283, 3.893, 4.674], [6.365, 2.02, 3.545], [3.257, 4.688, 7.765], [2.402, 2.004, 5.422], [9.2, 5.337, 8.529], [9.144, 1.849, 2.037], [5.9, 1.53, 8.658], [5.939, 2.456, 5.527], [6.191, 7.319, 9.772], [9.03, 7.304, 5.37], [8.819, 8.06, 3.232], [5.689, 1.979, 1.204], [8.32, 3.816, 9.688], [8.07, 4.438, 5.838], [4.636, 7.348, 3.479], [6.092, 1.231, 6.958], [5.437, 5.943, 2.272], [1.999, 0.472, 6.036], [9.436, 8.405, 9.698]]}}, "structure_relaxed_by_dft": {"cubic_cell_side_angstrom": 9.816, "positions_angstrom": {"B": [[5.153, 7.861, 9.028], [6.368, 4.573, 7.398], [3.534, 5.805, 7.271], [9.154, 6.848, 1.265], [4.783, 9.333, 9.736], [3.515, 7.949, 0.06], [0.308, 5.155, 4.85], [2.619, 7.175, 4.837], [3.993, 6.572, 8.941], [5.842, 6.199, 9.224], [9.119, 6.915, 6.608], [1.174, 3.119, 3.045], [5.951, 9.187, 8.133], [8.466, 9.793, 7.315], [5.087, 6.68, 7.701], [2.766, 3.251, 5.465], [1.973, 8.257, 6.042], [1.148, 2.512, 5.888], [4.367, 1.336, 3.96], [0.3, 1.745, 8.635], [8.445, 5.997, 2.754], [2.735, 0.136, 7.946], [7.642, 7.203, 7.385], [3.392, 9.64, 3.499], [4.169, 3.908, 2.575], [0.792, 7.165, 2.09], [3.437, 1.16, 1.886], [4.387, 8.313, 2.644], [0.777, 6.81, 3.823], [8.029, 0.543, 3.398], [4.223, 3.072, 4.29], [8.524, 4.688, 4.555], [0.666, 5.865, 6.989], [0.634, 5.617, 1.382], [2.485, 3.759, 2.051], [9.684, 3.501, 4.152], [0.114, 8.377, 5.736], [3.657, 4.077, 6.722], [3.92, 0.008, 5.213], [0.855, 7.553, 7.16], [7.438, 9.117, 5.929], [1.777, 1.679, 9.708], [0.942, 3.603, 1.345], [9.098, 5.175, 6.276], [2.23, 6.489, 6.432], [2.82, 4.073, 3.771], [4.017, 8.008, 4.305], [3.3, 6.037, 1.414], [1.905, 5.643, 4.597], [0.686, 3.498, 8.344], [1.448, 3.97, 4.693]], "C": [[6.323, 9.119, 4.867], [8.631, 0.871, 2.004], [3.624, 2.74, 1.64], [8.724, 1.057, 8.401], [8.976, 5.212, 1.513], [8.038, 4.156, 0.989], [5.465, 3.472, 5.288], [6.526, 6.089, 7.728], [1.294, 8.207, 4.529], [2.518, 0.534, 0.705], [5.597, 0.932, 7.955], [1.912, 1.397, 8.206], [0.832, 2.908, 9.803], [4.692, 5.27, 1.748], [9.487, 2.216, 5.192], [8.89, 9.613, 5.783], [4.964, 5.25, 0.283], [1.243, 2.408, 7.422], [9.773, 4.724, 7.742], [5.872, 1.239, 3.244], [1.858, 9.077, 3.345], [2.072, 5.058, 1.027], [3.214, 9.468, 9.426], [1.971, 8.066, 2.177], [5.134, 4.082, 6.626], [9.259, 7.3, 2.916], [7.405, 5.468, 3.738], [5.872, 8.83, 2.297], [8.74, 7.844, 0.153], [6.57, 9.645, 3.488], [5.542, 0.015, 1.203], [9.06, 0.826, 4.644], [7.253, 8.722, 7.457], [3.277, 7.64, 1.671], [5.156, 8.496, 5.27], [2.827, 9.56, 6.385], [5.661, 1.261, 1.751]], "H": [[8.1, 1.898, 8.046], [4.572, 1.17, 7.668], [8.248, 0.741, 9.328], [1.146, 0.016, 3.015], [7.902, 1.02, 1.215], [4.617, 1.06, 5.359], [3.821, 2.845, 0.564], [8.794, 2.479, 6.0], [7.13, 3.739, 7.803], [6.519, 8.019, 1.936], [4.665, 4.327, 9.592], [1.731, 9.685, 1.131], [7.992, 3.325, 1.7], [1.017, 7.9, 8.288], [6.72, 4.765, 3.265], [9.226, 9.815, 1.702], [1.423, 1.955, 3.192], [8.615, 7.278, 9.045], [2.165, 4.802, 9.783], [7.817, 8.387, 0.36], [5.142, 8.113, 6.293], [6.849, 6.195, 4.341], [7.032, 4.564, 0.905], [0.127, 0.517, 4.091], [6.266, 3.997, 4.783], [6.488, 2.083, 3.592], [3.156, 4.622, 7.83], [2.362, 1.999, 5.449], [9.037, 5.181, 8.42], [9.33, 1.704, 2.008], [5.806, 1.551, 8.834], [5.957, 2.527, 5.601], [6.195, 7.282, 9.799], [9.067, 7.309, 5.409], [8.806, 8.218, 3.273], [5.727, 2.182, 1.195], [8.331, 3.742, 0.026], [7.993, 4.623, 5.931], [4.675, 7.302, 3.443], [6.257, 1.315, 7.168], [5.367, 5.95, 2.265], [2.088, 0.481, 6.017], [9.507, 8.593, 9.764]]}}, "run_times": ["melt and quenches on learned NEPs in LAMMPS, and an anneal on PET-MAD-S 1.6, 6 runs (130 to 131 atoms): 8,494 to 15,419 s each on 4 vCPUs (AMD EPYC).", "r²SCAN+rVV10 relaxation in VASP, 6 runs (130 to 131 atoms): 406 to 1,091 s each on 16 vCPUs (AMD EPYC, Intel Xeon).", "r²SCAN response to a field in VASP, 4 runs (130 to 131 atoms): 639 to 1,154 s each on 16 vCPUs (AMD EPYC, Intel Xeon).", "r²SCAN+rVV10 force constants in VASP, 3 runs (130 to 131 atoms): 525 to 842 s each on 16 vCPUs (AMD EPYC, Intel Xeon).", "r²SCAN+rVV10 elastic constants in VASP, 6 runs (130 to 131 atoms): 574 to 1,433 s each on 16 vCPUs (AMD EPYC, Intel Xeon).", "HSE06 levels in VASP, 4 runs (130 to 131 atoms): 77 to 121 s each on 16 vCPUs (AMD EPYC, Intel Xeon).", "r²SCAN optical spectrum in VASP, 4 runs (130 to 131 atoms): 196 to 479 s each on 16 vCPUs (AMD EPYC).", "r²SCAN+rVV10 force constants in VASP, with no result: 293 s on 16 vCPUs (Intel Xeon)."]}